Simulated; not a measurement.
{"formula": "YCrSi2", "space_group": "Cmcm", "property": "electric field gradients and quadrupole couplings", "method": {"name": "r²SCAN", "program": "dft", "known_error": "In our tests on 74 crystals, none a known magnet or with a U, 83 quadrupole couplings lay typically 10% from the measured ones, but small ones can be far off, and in four salts with nearly degenerate d orbitals Fe's Mössbauer splittings were mostly 1.6 to 3 times too large."}, "notes": ["The gradients are for atoms at rest. Vzz is the tensor's principal value of largest size. A coupling is the size of eQVzz/h, for the isotope's tabulated quadrupole moment Q (Stone, IAEA, INDC(NDS)-0833, 2021). A site's number counts its element's sites in the structure's order.", "The gradients are those of the magnetic state, whose order, uneven filling of the orbitals or slight distortion can give a site a gradient or an asymmetry that the structure's symmetry forbids. Where it makes a site's atoms differ, the largest is given. An NQR line leaves out the hyperfine field of that order, which would split it.", "The remaining notes are on the crystal's structure and ground state.", "r²SCAN puts the magnetic metals Cr, Fe and Co too low in energy beside many of their compounds, so one that has been made can seem unstable, most of all where that element is among its competing phases.", "r²SCAN can give a metal moments that are too large, or that the real one lacks, and can choose the wrong order."], "caution": "Some of these results are doubtful; see the notes after them.", "values": {"sites": {"Y": {"Vzz_1e21_V_per_m2": -1.66, "asymmetry": 0.63}, "Cr": {"Vzz_1e21_V_per_m2": 2.61, "asymmetry": 0.11, "Vzz_axis": "along b", "isotope": "53Cr", "quadrupole_coupling_size_MHz": 9.47, "highest_NQR_line_MHz": 4.74}, "Si1": {"Vzz_1e21_V_per_m2": 2.81, "asymmetry": 0.23}, "Si2": {"Vzz_1e21_V_per_m2": 1.9, "asymmetry": 0.47}}}, "structure": {"cell": {"a": 4.013, "b": 17.446, "c": 4.049}, "sites": [["Y", "4c", 0, 0.0984, 0.25], ["Cr", "4c", 0, 0.7491, 0.25], ["Si", "4c", 0, 0.3322, 0.25], ["Si", "4c", 0, 0.4673, 0.25]], "relaxed_in": "r²SCAN", "starting_structure": "a guess, made by putting other elements into a known structure and scaling its cell"}, "ground_state": {"method": "r²SCAN", "program": "dft", "energy_above_hull_meV_per_atom": 27, "magnetic_order": "antiferromagnetic"}, "notes_on_the_results": {"notes": ["By Löwdin's projections, Cr's d orbitals hold 5.08 electrons, and dxy + dx²−y² − (dxz + dyz)/2 − dz² is +0.09, with z along the axis of Vzz. These counts move charge from anions to cations, so they compare only between sites with like neighbours, and to about 0.03 electron. A positive imbalance makes Vzz more positive, but uneven p orbitals, which aren't counted, often outweigh it.", "At Y, Si1 and Si2, a coarser mesh of k-points may change the gradient by up to a quarter, or by 0.04 × 10²¹ V/m² where it is small.", "The remaining notes are on the crystal's structure and ground state.", "The crystal's relaxation moved far from the starting structure."]}, "run_times": {"this_property": ["r²SCAN single point with electric field gradients, 2 runs (16 atoms, spin-polarised): 22 s (288 k-points) and 35 s (702 k-points) on 16 vCPUs (AMD EPYC).", "r²SCAN single point (16 atoms, 288 k-points, spin-polarised): 29 s on 16 vCPUs (AMD EPYC).", "Together these used 23 vCPU-minutes."]}}